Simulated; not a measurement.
{"formula": "Sr2Mg12In7", "space_group": "P-3", "property": "Bader charges", "method": {"name": "r²SCAN, with Bader's analysis of the density", "program": "our DFT code", "known_error": "In our tests on over 100 crystals, our DFT code's and VASP's mean charges of an element differed by 0.01 e in the median, and by about 0.3 e at most, in perchlorates, where our DFT code's match a calculation with all the electrons."}, "notes": ["Sites are numbered by element in the order of the structure's list, and are given only where an element's atoms differ by 0.05 e or more.", "A Bader charge is not an oxidation state: in a salt it's usually smaller, and in an alloy it also counts how the atoms share the space.", "Our own script averages the atoms' charges, and gives any maximum of the density on a bond between two like atoms of a non-metal or metalloid to those atoms.", "Electrons between the atoms, as in an electride, count as an atom's unless the density has a maximum there."], "structure": {"cell": {"a": 11.754, "c": 4.545}, "sites": [["Sr", "2d", "1/3", "2/3", 0.2441], ["Mg", "6g", 0.0457, 0.4297, 0.7488], ["Mg", "6g", 0.113, 0.2656, 0.2517], ["In", "1a", 0, 0, 0], ["In", "6g", 0.1288, 0.7113, 0.7476]], "relaxed_in": "r²SCAN", "starting_structure": "a calculated one from the Alexandria database"}, "values": {"mean_charges_e": {"Sr": 1.36, "Mg": 1.36, "In": -2.71}, "charges_of_unlike_sites_e": {"In1": -1.93, "In2": -2.85}, "mean_basin_volumes_Å3": {"Sr": 22.3, "Mg": 9.6, "In": 54.8}}, "ground_state": {"method": "r²SCAN", "program": "our DFT code", "energy_above_hull_meV_per_atom": 29, "magnetic_order": "none"}, "run_times": {"this_property": ["Our DFT code, r²SCAN single point with Bader charges (21 atoms, 192 k-points): 15 s on 16 vCPUs (AMD EPYC)."]}}